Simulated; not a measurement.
{"formula": "EuV2O2F8", "space_group": "P-1", "property": "Mössbauer parameters", "of": {"nucleus": "151Eu"}, "method": {"name": "r²SCAN+rVV10", "program": "dft", "known_error": "In our tests its isomer shifts missed 26 measured ones by 1.3 mm/s on average, of a range of 14."}, "notes": ["The parameters are for atoms at rest. Velocities are for the γ ray of 21.54 keV. The coupling is eQVzz, for the ground level's tabulated quadrupole moment Q of +903 mb (Stone, IAEA, INDC(NDS)-0833, 2021).", "The isomer shift is against EuF₃, from the density at the nucleus by a straight line that is fitted to the measured shifts of 26 sites. It spreads the shifts of Eu(II) about half as widely again as they are measured. For Eu(III) it has held only in oxides and a fluoride. Beside Cl and Br, r²SCAN left that ion partly divalent, and its shift 4 mm/s too low. We haven't compared this nucleus's calculated couplings with measured ones.", "Spin–orbit coupling is left out, which can move the gradients at and beside Eu. In our tests it moved some heavy elements' by next to nothing, and Bi's in Bi₂Se₃ by over half.", "The gradients are those of the magnetic state, whose order, uneven filling of the orbitals or slight distortion can give a site a gradient or an asymmetry that the structure's symmetry forbids.", "In a metal, Eu that is really trivalent or of intermediate valence can come out too nearly divalent, with a shift that is several mm/s too low.", "The remaining notes are on the crystal's structure and ground state.", "r²SCAN can make the volume of a compound of divalent Eu 5% too small. It also binds trivalent Eu too weakly, by about 0.6 eV for each Eu atom beyond its usual error, in our test against measurement."], "caution": "The crystal's structure or ground state is in some doubt; see the notes after the results.", "structure": {"cell": {"a": 4.873, "b": 5.303, "c": 6.925, "alpha": 106.29, "beta": 106.17, "gamma": 90.6}, "sites": [["Eu", "1a", 0, 0, 0], ["V", "2i", 0.3472, 0.3504, 0.7339], ["O", "2i", 0.3688, 0.2787, 0.5055], ["F", "2i", 0.0157, 0.166, 0.7133], ["F", "2i", 0.1551, 0.6474, 0.7615], ["F", "2i", 0.3188, 0.4263, 0.0962], ["F", "2i", 0.4675, 0.9111, 0.1661]], "relaxed_in": "r²SCAN+rVV10", "starting_structure": "a guess, made by putting other elements into another crystal's structure, and relaxing or resizing it with learned potentials"}, "values": {"sites": {"Eu": {"isomer_shift_mm_per_s": -6.7, "quadrupole_coupling_mm_per_s": null}}}, "ground_state": {"method": "r²SCAN+rVV10", "program": "dft", "energy_above_hull_meV_per_atom": 0, "magnetic_order": "ferromagnetic", "kind_of_order_is_decided_in_this_method": false}, "notes_on_the_results": {"notes": ["At Eu the calculation gives a quadrupole coupling eQVzz of +9.84 mm/s, from Vzz = +7.83 at 63° to its shortest bond (to F) and η = 0.73, with Vzz in 10²¹ V/m².", "No quadrupole coupling is given as a value, since the f shell isn't half full, and this calculation can't be relied on for which of its orbitals are filled.", "No hyperfine field is given, since in our tests at Eu and Gd its contact part was 3 to 8 times the whole measured field.", "The remaining notes are on the crystal's structure and ground state.", "The crystal's relaxation moved far from the starting structure.", "Its Eu has a moment of about 6 μB, which marks it as trivalent, or nearly so. The real trivalent ion has no moment in its ground state, since its orbital moment, which is left out here, cancels its spin. r²SCAN+rVV10 also puts its one empty majority-spin 4f level at or just above the Fermi level, which closes any real gap or makes it far too narrow.", "The magnetic order is undecided, since the lowest states are too close to rank with confidence.", "The ground state's Fermi level lies about 0.1 eV above a gap of about 0.4 eV, with 1 electron between them for every 13 atoms. r²SCAN puts europium's filled 4f states too high, which often closes a gap, and then makes its magnetic order unreliable. In that functional the crystal's electrons nearly fill whole bands, so the real one may well be a semiconductor.", "r²SCAN+rVV10 can choose the wrong magnetic order in a metal."]}, "run_times": {"this_property": ["r²SCAN+rVV10 single point with electric field gradients, 2 runs (13 atoms, spin-polarised): 91 s (560 k-points) and 2.3 min (1,188 k-points) on 16 vCPUs (AMD EPYC)."]}}